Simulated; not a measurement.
{"formula": "K2USnO6", "space_group": "Fm-3m", "property": "orbital make-up of the electronic states", "method": {"name": "r²SCAN, with Löwdin's projections of the states", "program": "our DFT code", "known_error": "In our tests on 61 crystals, our DFT code and VASP agreed within 0.05 eV on a centre and 1 point on a share nine times in ten, but another choice of orbitals often changes a share by 10 to 60% of itself, and typically moves a centre by 0.1 eV, or by 0.3 for an early metal's d and 0.7 for a metal's p."}, "notes": ["Our DFT code projects the states on free atoms' orbitals, made orthogonal by Löwdin's method, and our own script averages over energy, so counts and shares are approximate.", "A shell's centre is the mean energy of the middle 80% of its filled states, over all its element's atoms, and its marks are the means around their 10% and 90% points. Its count includes its share of the bonds, so a formally empty shell has one too.", "What a shell has below the lowest energy that is counted, as in the 2s bands of N, O and F, is left out, so its count can be short.", "Energies are from the valence-band top, and states are counted down to −12 eV, or −17 for K 3p and Sn 5s. A shell may have gaps between its marks, so its centre is a mean and needn't be a level. Weight in a distant band can pull a mark far out, and the centre too.", "In reality the 5f states of U are much changed by spin–orbit coupling and by correlation, which are left out, so their figures are only a rough guide.", "The shares of the highest filled and the lowest empty state are means over any states that are degenerate with them. Those within 0.3 eV can differ, since a flatter band nearby can outweigh that state.", "The rest of the states lies in shells that aren't named, such as most elements' outer s, or in no orbital, as between the atoms. Most metals' empty p shells aren't projected on, so their neighbours' counts and shares take in part of that weight.", "The d shell of U is wide enough to take in part of the neighbours' states, so its weight in the filled states can be too high.", "These states are calculated without spin–orbit coupling, which would split Sn 5p.", "The remaining notes are on the crystal's structure and ground state.", "Where empty 5f levels set the gap, that in r²SCAN can be far narrower than a hybrid functional's, and we haven't tested it against measurement.", "With spin–orbit coupling a gap in r²SCAN is usually too narrow, so it needn't be nearer the real one than the gap without."], "values": {"filled_shells": {"K 3p": {"electrons_per_atom": 6.0, "centre_eV": -11.28, "lower_mark_eV": -11.4, "upper_mark_eV": -11.2}, "U 6d": {"electrons_per_atom": 1.8, "centre_eV": -2.83, "lower_mark_eV": -5.3, "upper_mark_eV": -2.0}, "U 5f": {"electrons_per_atom": 2.5, "centre_eV": -1.82, "lower_mark_eV": -3.2, "upper_mark_eV": -1.0}, "Sn 5s": {"electrons_per_atom": 0.7, "centre_eV": -6.31, "lower_mark_eV": -12.2, "upper_mark_eV": -4.1}, "Sn 5p": {"electrons_per_atom": 0.9, "centre_eV": -3.55, "lower_mark_eV": -4.6, "upper_mark_eV": -1.8}, "O 2p": {"electrons_per_atom": 4.8, "centre_eV": -1.76, "lower_mark_eV": -4.0, "upper_mark_eV": -0.2}}, "shares_within_0.3_eV_of_the_valence_band_top_percent": {"O 2p": 93, "U 5f": 2, "the rest": 5}, "shares_within_0.3_eV_of_the_conduction_band_bottom_percent": {"U 5f": 100}, "shares_of_the_highest_filled_state_percent": {"O 2p": 99, "the rest": 1}, "shares_of_the_lowest_empty_state_percent": {"U 5f": 100}}, "structure": {"cell": {"a": 8.301}, "sites": [["K", "8c", 0.25, 0.25, 0.25], ["U", "4a", 0, 0, 0], ["Sn", "4b", 0.5, 0.5, 0.5], ["O", "24e", 0.2506, 0, 0]], "relaxed_in": "r²SCAN", "starting_structure": "a calculated one from the Alexandria database"}, "ground_state": {"method": "r²SCAN", "program": "our DFT code", "energy_above_hull_meV_per_atom": 0, "magnetic_order": "none"}, "notes_on_the_results": {"notes": ["The highest energy at which K 3p holds most of the states is −11.21 eV, and the next band begins 4.35 eV above that."]}, "run_times": {"this_property": ["Our DFT code, r²SCAN single point with density of states (10 atoms, 6×6×6 k-mesh, 12×12×12 k-mesh for the density of states): 9 s on 16 vCPUs (Intel Xeon)."]}}